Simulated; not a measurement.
{"formula": "Sc3C2", "space_group": "R-3c", "property": "electric field gradients and quadrupole couplings", "method": {"name": "r²SCAN", "program": "dft", "known_error": "In our tests on 74 crystals, none a known magnet or with a U, 83 quadrupole couplings lay typically 10% from the measured ones, but small ones can be far off, and in four salts with nearly degenerate d orbitals Fe's Mössbauer splittings were mostly 1.6 to 3 times too large."}, "notes": ["The gradients are for atoms at rest. Vzz is the tensor's principal value of largest size. A coupling is the size of eQVzz/h, for the isotope's tabulated quadrupole moment Q (Stone, IAEA, INDC(NDS)-0833, 2021).", "The gradients are those of the magnetic state, whose order, uneven filling of the orbitals or slight distortion can give a site a gradient or an asymmetry that the structure's symmetry forbids. Where it makes a site's atoms differ, the largest is given. An NQR line leaves out the hyperfine field of that order, which would split it."], "caution": "Some of these results are doubtful; see the notes after them.", "structure": {"cell": {"a": 5.719, "c": 16.168}, "sites": [["Sc", "18e", 0.3105, 0, 0.25], ["C", "12c", 0, 0, 0.1544]], "relaxed_in": "r²SCAN", "starting_structure": "a calculated one from the Alexandria database"}, "values": {"sites": {"Sc": {"Vzz_1e21_V_per_m2": 6.8, "asymmetry": 0.52, "Vzz_axis": "at 75° to its shortest bond (to C)", "isotope": "45Sc", "quadrupole_coupling_size_MHz": 36.2, "highest_NQR_line_MHz": 7.53}, "C": {"Vzz_1e21_V_per_m2": 0.32, "asymmetry": 0.0}}}, "ground_state": {"method": "r²SCAN", "program": "dft", "energy_above_hull_meV_per_atom": 74, "magnetic_order": "ferromagnetic", "kind_of_order_is_decided_in_this_method": false}, "notes_on_the_results": {"notes": ["At C, a coarser mesh of k-points may change the gradient by up to a quarter, or by 0.04 × 10²¹ V/m² where it is small.", "The remaining notes are on the crystal's structure and ground state.", "Another structure of this formula, one from Alexandria in space group P-3m1, lies 48 meV per atom below the crystal.", "The magnetic order is undecided, since the lowest states are too close to rank with confidence. DFT often gives a metal weak moments that the real one lacks, so this one's may not be real."]}, "run_times": {"this_property": ["r²SCAN single point with electric field gradients, 2 runs (10 atoms, spin-polarised): 23 s (11×11×11 k-mesh) and 41 s (14×14×14 k-mesh) on 16 vCPUs (AMD EPYC)."]}}